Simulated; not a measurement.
{"formula": "Ni12InSb3", "space_group": "P4/mmm", "property": "Mössbauer parameters", "of": {"nucleus": "121Sb"}, "method": {"name": "r²SCAN", "program": "dft", "known_error": "In our tests its isomer shifts missed 16 measured ones by 0.5 mm/s on average, and its quadrupole couplings missed 83 measured ones of various elements, three of them Sb's, by 10% in the median."}, "notes": ["The parameters are for atoms at rest. Velocities are for the γ ray of 37.13 keV. The coupling is eQVzz, for the ground level's tabulated quadrupole moment Q of −543 mb (Stone, IAEA, INDC(NDS)-0833, 2021). A site's number counts its element's sites in the structure's order.", "The isomer shift is against InSb, from the density at the nucleus by a straight line that is fitted to the measured shifts of 16 sites. In our tests that line put InSb itself at +0.47 mm/s, and not at zero. How well it ranks similar crystals hasn't been tested.", "Spin–orbit coupling is left out, which can move the gradients at and beside In and Sb. In our tests it moved some heavy elements' by next to nothing, and Bi's in Bi₂Se₃ by over half."], "caution": "Some of these results are doubtful; see the notes after them.", "structure": {"cell": {"a": 3.694, "c": 14.728}, "sites": [["Ni", "1a", 0, 0, 0], ["Ni", "1b", 0, 0, 0.5], ["Ni", "2g", 0, 0, 0.2535], ["Ni", "4i", 0, 0.5, 0.1273], ["Ni", "4i", 0, 0.5, 0.3755], ["In", "1c", 0.5, 0.5, 0], ["Sb", "1d", 0.5, 0.5, 0.5], ["Sb", "2h", 0.5, 0.5, 0.248]], "relaxed_in": "r²SCAN", "starting_structure": "a calculated one from the Alexandria database"}, "values": {"sites": {"Sb1": {"isomer_shift_mm_per_s": 2.97, "quadrupole_coupling_mm_per_s": -0.18, "Vzz_1e21_V_per_m2": 0.41, "asymmetry": 0, "Vzz_axis": "along c"}, "Sb2": {"isomer_shift_mm_per_s": 2.97, "quadrupole_coupling_mm_per_s": -0.13, "Vzz_1e21_V_per_m2": 0.3, "asymmetry": 0, "Vzz_axis": "along c"}}, "mean_isomer_shift_mm_per_s": 2.97}, "ground_state": {"method": "r²SCAN", "program": "dft", "energy_above_hull_meV_per_atom": 34, "magnetic_order": "none"}, "notes_on_the_results": {"notes": ["At Sb2, a coarser mesh of k-points changes the quadrupole coupling by 0.02 mm/s.", "By Löwdin's projections, Sb1's valence shell holds 1.61 s and 3.59 p electrons, of which the p orbital along the axis of Vzz holds 1.19 electrons, and the two across it 1.20 each on average; Sb2's valence shell holds 1.61 s and 3.58 p electrons, of which the p orbital along the axis of Vzz holds 1.18 electrons, and the two across it 1.20 each on average. These counts move charge from anions to cations, so they compare only between sites with like neighbours, and to about 0.03 electron. In our tests an imbalance of under 0.2 electron followed the gradient poorly. In a few test crystals an s electron was worth about −19 mm/s of shift, and a p electron +1."]}, "run_times": {"this_property": ["r²SCAN single point with electric field gradients (16 atoms, 864 k-points): 47 s on 16 vCPUs (Intel Xeon).", "r²SCAN single point with electric field gradients (16 atoms, 484 k-points): 1.8 min on 4 vCPUs (Intel Xeon).", "r²SCAN single point (16 atoms, 1,014 k-points): 71 s on 16 vCPUs (Intel Xeon).", "Together these used 39 vCPU-minutes."]}}